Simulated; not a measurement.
{"formula": "LiPdF3", "space_group": "Immm", "property": "spin–orbit splittings at the band edges", "method": {"name": "r²SCAN with spin–orbit coupling", "program": "dft", "known_error": "In our tests on 11 semiconductors with no atom heavier than tellurium, r²SCAN's split-off energies were typically 5% under the measured ones (in Carrier and Wei, arXiv:cond-mat/0403409), while its gaps are usually too narrow, and its spin splittings have had only one test against measurement (Sakano et al., arXiv:1205.3005)."}, "notes": ["The bands, and so the gap, were made self-consistent with spin–orbit coupling, with no atom moved.", "The crystal has an inversion, which with time reversal keeps every level twofold, so no band's spins are split.", "Coordinates of k are in the reciprocal axes of the conventional cell."], "caution": "The crystal's structure or ground state is in some doubt; see the notes after the results.", "structure": {"cell": {"a": 2.957, "b": 8.364, "c": 9.967}, "sites": [["Li", "4i", 0, 0, 0.328], ["Pd", "4g", 0, 0.1826, 0], ["F", "4i", 0, 0, 0.1347], ["F", "8l", 0, 0.3488, 0.1364]], "relaxed_in": "r²SCAN", "starting_structure": "a calculated one from the Alexandria database"}, "values": {"r²SCAN_gap_without_the_coupling_eV": 0.17, "r²SCAN_gap_with_the_coupling_eV": 0.17, "valence_top_at": "near k = (0.5, 0, 0.42)", "conduction_bottom_at": "Γ", "valence_spin_splitting_meV": 0, "valence_spin_splitting_coefficient_α_eV_Å": 0, "conduction_spin_splitting_meV": 0, "conduction_spin_splitting_coefficient_α_eV_Å": 0}, "ground_state": {"method": "r²SCAN", "program": "dft", "energy_above_hull_meV_per_atom": 66, "magnetic_order": "none"}, "notes_on_the_results": {"notes": ["Without the coupling, neither edge is a threefold level that lies clear of the other bands, so no split-off energy is given.", "The remaining notes are on the crystal's structure and ground state.", "The crystal's relaxation began in space group C2/m with 10 atoms in the primitive cell, and ended within 0.03 Å of the higher symmetry of space group Immm.", "Another structure of this formula, one built by analogy in space group R-3, lies 35 meV per atom below the crystal.", "In r²SCAN, a gap as narrow as this crystal's is often half the real one, or less."]}, "run_times": {"this_property": ["r²SCAN+SOC single point with band energies (10 atoms, 135 k-points, with a search for the band edges over many further k-points): 11 s on 16 vCPUs (AMD EPYC)."]}}